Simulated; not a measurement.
{"formula": "Mg2PdAg", "space_group": "P4/mmm", "property": "plasma frequency and Fermi velocity", "method": {"name": "r²SCAN", "program": "The DFT code and BoltzTraP2 26.3.1", "known_error": "In our tests on 28 metals, its plasma frequencies missed the measured ones by 13% in the median and were mostly too high, most of all in the magnets Fe and FeSn, at 1.7 and 2.6 times the measured."}, "notes": ["BoltzTraP2 interpolated the bands from 1771 irreducible k-points. The sums over the Fermi surface are at 300 K, without spin–orbit coupling. The plasma frequency is Drude's, unscreened. All electrons are taken to have one mean free path λ, which isn't calculated. Correlations that make electrons heavier are left out."], "structure": {"cell": {"a": 3.197, "c": 6.61}, "sites": [["Mg", "2g", 0, 0, 0.2333], ["Pd", "1c", 0.5, 0.5, 0], ["Ag", "1d", 0.5, 0.5, 0.5]], "relaxed_in": "r²SCAN", "starting_structure": "a calculated one from the Materials Project"}, "values": {"plasma_frequency_eV": 8.01, "rms_fermi_velocity_1e5_m_per_s": 11.4, "resistivity_times_mean_free_path_1e-16_ohm_m2": 8.93, "lowest_plasma_frequency_eV": 8.0, "highest_plasma_frequency_eV": 8.03, "resistivity_times_mean_free_path_along_best_axis_1e-16_ohm_m2": 8.74, "resistivity_times_mean_free_path_along_worst_axis_1e-16_ohm_m2": 9.35}, "ground_state": {"method": "r²SCAN", "program": "dft", "energy_above_hull_meV_per_atom": 0, "magnetic_order": "none"}, "notes_on_the_results": {"notes": ["The plasma frequency is 8.00 eV in the ab plane and 8.03 along c, with a root mean square of 8.01. On their own k-mesh, these sums have 0.32 states per eV and atom at the Fermi level.", "The resistivity times λ is 8.74 × 10⁻¹⁶ Ω m² in the ab plane and 9.35 along c, with a harmonic mean of 8.93."]}, "run_times": {"this_property": ["r²SCAN single point with band energies, 6 runs (4 atoms, 648 k-points): from 8 s (bands at 108 k-points) to 13 s (bands at 671 k-points) on 4 vCPUs (AMD EPYC), summing to 68 s.", "r²SCAN single point with band energies (4 atoms, 648 k-points, bands at 1,771 k-points): 9 s on 16 vCPUs (AMD EPYC).", "BoltzTraP2, band interpolation and Boltzmann transport, 4 runs (4 atoms, 4 bands): from 11 s (288 irreducible k-points) to 43 s (1,771 irreducible k-points) on 4 vCPUs (AMD EPYC), summing to 84 s.", "Together these used 13 vCPU-minutes."]}}